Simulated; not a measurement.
{"formula": "C7H4N2O2Se", "space_group": "P2_1", "property": "band gap", "method": {"name": "HSE06, without phonons or spin–orbit coupling, but for the values that name the coupling", "program": "dft", "known_error": ""}, "notes": ["HSE06's band edges were sought on its k-mesh, at points where the ground state's bands lie at or near their edges, and where its own levels pointed to a narrower gap. So a place that symmetry doesn't fix is usually taken from those bands, and is only rough.", "Coordinates of k are in the reciprocal axes of the conventional cell."], "values": {"band_gap_eV": 2.69, "gap_type": "indirect", "valence_top_at": "Γ", "conduction_bottom_at": "zone-boundary point k = (0.5, 0, −0.5)", "least_direct_gap_eV": 2.8, "least_direct_gap_at": "near k = (0, 0.35, 0)", "band_gap_with_spin_orbit_eV": 2.69}, "structure": {"cell": {"a": 3.828, "b": 6.843, "c": 14.364, "beta": 98.74}, "sites": [["C", "2a", -0.0223, -0.001, 0.2552], ["C", "2a", -0.0067, 1, 0.1589], ["C", "2a", 0.1066, 0.8429, 0.3119], ["C", "2a", 0.1418, 0.8432, 0.119], ["C", "2a", 0.2564, 0.6826, 0.2732], ["C", "2a", 0.2722, 0.6865, 0.1761], ["C", "2a", 0.324, 0.5548, 0.4594], ["H", "2a", 0.1126, 0.622, 0.8843], ["H", "2a", 0.1384, 0.6203, 0.7122], ["H", "2a", 0.0881, 0.8483, 0.3862], ["H", "2a", 0.1647, 0.8392, 0.0449], ["O", "2a", 0.4567, 0.5325, 0.0492], ["O", "2a", 0.4439, 0.8912, 0.8144], ["N", "2a", 0.2596, 0.6031, 0.5323], ["N", "2a", 0.4353, 0.5285, 0.1333], ["Se", "2a", 0.4404, 0.4612, 0.3462]], "relaxed_in": "r²SCAN+rVV10", "starting_structure": "a measured one from the Crystallography Open Database"}, "ground_state": {"method": "r²SCAN+rVV10", "program": "dft", "energy_above_hull_meV_per_atom": 512, "band_gap_eV": 1.99, "magnetic_order": "none"}, "notes_on_the_results": {"notes": ["Spin–orbit coupling doesn't change the gap in r²SCAN on this structure, and so is taken not to change HSE06's.", "The remaining notes are on the crystal's structure and ground state.", "Its volume ends 7% smaller than in the measured structure from which it began. The calculation leaves out thermal and zero-point expansion."]}, "run_times": {"this_property": ["HSE06 single point with band energies (32 atoms, 24 k-points, bands at 6 k-points): 67 s on 16 vCPUs (Intel Xeon).", "r²SCAN single point (32 atoms, 24 k-points): 25 s on 4 vCPUs (Intel Xeon).", "r²SCAN single point (32 atoms, 112 k-points): 20 s on 16 vCPUs (Intel Xeon).", "r²SCAN single point with band energies, 2 runs (32 atoms, 24 k-points): 13 s (bands at 30 k-points) and 25 s (bands at 85 k-points) on 16 vCPUs (Intel Xeon).", "r²SCAN+SOC single point with band energies (32 atoms, 24 k-points, with a search for the band edges over many further k-points): 2.1 min on 16 vCPUs (Intel Xeon).", "Together these used 69 vCPU-minutes.", "Of these, the runs added for a study of the band edges with spin–orbit coupling (methods run: r²SCAN, r²SCAN+SOC) used 52 vCPU-minutes.", "A calculation may also rest on runs that weren't added for it."]}}